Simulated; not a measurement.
{"formula": "ZnMnScS4", "space_group": "Imma", "property": "lattice thermal conductivity", "of": {"temperature_K": 600}, "method": {"name": "the phonons' Boltzmann equation with three-phonon, four-phonon and isotope scattering but none by electrons or spins, and wave-like tunnelling between branches, on forces from r²SCAN", "program": "The DFT code, phono3py 4.13 and FourPhonon 1.3, with our own scripts for the force constants", "known_error": "In our test on six metals, against the lattice's part in published calculations that have the electrons' scattering, three came within 15% and three were about 2 to 4 times too high, and four carbides and nitrides that we checked for their high values were 4 to 9 times too high."}, "notes": ["The crystal is taken as perfectly ordered, and any mixing of its elements on one kind of site, as in a solid solution, would usually lower the conductivity, and greatly if their masses differ widely.", "The conductivity is a mean over directions, for the perfect lattice as it is at 0 K, whether or not that survives to this temperature.", "The force constants were fitted to the forces in 100 randomly displaced supercells, without the long-range forces of Born charges, which need a gap.", "The forces are those of the ferromagnetic state that was calculated, at 0 K. Heat that the spins carry is left out, and so is their scattering of phonons. That scattering would lower the lattice's part, above all where the spins are disordered.", "In r²SCAN the crystal has no gap, or one of under 0.1 eV. Heat that electrons carry, which is most of a good metal's, is left out, and so is their scattering of phonons. In our test, InAs, InSb and black phosphorus, whose calculated gaps are under 0.1 eV, came within 13% of their measured conductivities. Cu, TiC and θ-TaN came within 15% of the lattice's part in published calculations that have that scattering, but W was 4 times as high. Al was about 2 to 3.5 times as high as published even without it. TiN, HfN, TaC and NbC, which were checked for their high values, were 4 to 9 times as high as published lattice parts.", "The strongest bonds set the cubic forces' share, which says little of a loosely held atom.", "The carriers' medians are weighted by the heat that each mode carries, and that of the free path needn't be the product of the other two. These medians follow whichever modes still carry the heat, so more scattering can raise them.", "Branches are counted from the lowest at each wavevector.", "The phonons' mesh has 490 wavevectors, and a listed mode's share of the heat is that of all its equivalent wavevectors together. The modes nearest Γ also stand for the longer waves that the mesh misses, so their shares, and those of the lowest frequencies, depend on the mesh.", "Tunnelling between branches is in the conductivity, and is left out of the shares of the heat and of the medians.", "An element's sites are numbered in the order in which the structure lists them.", "The heat capacity and the diffusivity too are the vibrations' alone.", "The supercells' electrons are smeared by 0.2 eV, which weakens any anomaly that comes from the Fermi surface.", "Wavevectors q are in the reciprocal axes of the conventional cell.", "The remaining notes are on the crystal's structure and ground state.", "Without a U, r²SCAN can turn an insulating sulfide or selenide with moments into a metal, as r²SCAN did GaV₄S₈ in our tests, though most such metals had no gap in HSE06 either.", "r²SCAN can give a metal moments that are too large, or that the real one lacks, and can choose the wrong order."], "caution": "Some of these results are doubtful; see the notes after them.", "values": {"conductivity_W_per_m_K": 2.7, "conductivity_by_axis_W_per_m_K": {"a": 2.9, "b": 2.6, "c": 2.6}, "isotopically_pure_conductivity_W_per_m_K": 2.7, "conductivity_in_100_nm_grains_W_per_m_K": 1.9, "conductivity_by_axis_within_one_100_nm_grain_W_per_m_K": {"a": 2.1, "b": 1.9, "c": 1.9}, "frequency_below_which_heat_is_carried_in_100_nm_grains_cm-1": {"50%": 61, "90%": 159}, "percent_of_heat_by_the_lowest_three_branches_in_100_nm_grains": 73, "lattice_thermal_diffusivity_mm2_per_s": 1.3, "isochoric_heat_capacity_MJ_per_m3_K": 2.07, "heat_carriers": {"median_free_path_nm": 25, "median_speed_km_per_s": 3.1, "median_lifetime_ps": 9.0, "percent_of_heat_capacity_that_carries_half_the_heat": 0.45}, "frequency_below_which_heat_is_carried_cm-1": {"50%": 48, "90%": 139}, "percent_of_heat_by_frequency_cm-1": {"0 to 40": 39, "40 to 60": 24, "60 to 80": 15, "80 to 100": 6, "100 to 120": 3, "120 to 140": 3, "140 to 160": 3, "160 to 180": 2, "180 to 200": 1, "over 200": 4}, "percent_of_heat_by_branch": {"1": 18, "2": 41, "3": 22, "4": 2, "5": 1, "6": 0, "7 to 42": 15}, "modes_that_carry_the_most_heat": [{"branch": 2, "at": "q = (0, 1/7, 0)", "equivalent_wavevectors": 2, "frequency_cm-1": 22, "speed_km_per_s": 3.3, "lifetime_ps": 78, "percent_of_heat": 4.3}, {"branch": 2, "at": "q = (1/7, 0, 0)", "equivalent_wavevectors": 2, "frequency_cm-1": 22, "speed_km_per_s": 3.3, "lifetime_ps": 73, "percent_of_heat": 4.0}, {"branch": 2, "at": "q = (1/7, 1/7, 1/5)", "equivalent_wavevectors": 8, "frequency_cm-1": 38, "speed_km_per_s": 3.2, "lifetime_ps": 23, "percent_of_heat": 3.8}, {"branch": 2, "at": "q = (0, 0, 1/5)", "equivalent_wavevectors": 2, "frequency_cm-1": 22, "speed_km_per_s": 3.2, "lifetime_ps": 68, "percent_of_heat": 3.6}, {"branch": 3, "at": "q = (1/7, 0, 0)", "equivalent_wavevectors": 2, "frequency_cm-1": 39, "speed_km_per_s": 6.0, "lifetime_ps": 19, "percent_of_heat": 3.4}, {"branch": 1, "at": "q = (1/7, 1/7, 0)", "equivalent_wavevectors": 4, "frequency_cm-1": 30, "speed_km_per_s": 3.1, "lifetime_ps": 40, "percent_of_heat": 3.4}, {"branch": 2, "at": "q = (1/7, 1/7, 0)", "equivalent_wavevectors": 4, "frequency_cm-1": 32, "speed_km_per_s": 3.3, "lifetime_ps": 34, "percent_of_heat": 3.1}, {"branch": 3, "at": "q = (1/7, 0, 1/5)", "equivalent_wavevectors": 4, "frequency_cm-1": 56, "speed_km_per_s": 5.9, "lifetime_ps": 10, "percent_of_heat": 3.1}], "heat_capacity_weighted_anharmonic_linewidth_percent_of_frequency": 5.9, "cubic_forces_at_classical_thermal_displacements_percent_of_harmonic": 29, "four_phonon_percent_of_heat_carrying_phonons_scattering": 14, "tunnelling_percent_of_conductivity": 15}, "structure": {"cell": {"a": 7.368, "b": 7.365, "c": 10.079}, "sites": [["Zn", "4e", 0, 0.25, 0.6268], ["Mn", "4a", 0, 0, 0], ["Sc", "4c", 0.25, 0.25, 0.25], ["S", "8h", 0, 0.0089, 0.239], ["S", "8i", 0.2316, 0.25, 0.9976]], "relaxed_in": "r²SCAN", "starting_structure": "a calculated one from the Alexandria database"}, "ground_state": {"method": "r²SCAN", "program": "dft", "energy_above_hull_meV_per_atom": 50, "magnetic_order": "ferromagnetic"}, "notes_on_the_results": {"notes": ["The conductivity would be 15% higher without four-phonon scattering, and unchanged in the relaxation-time approximation.", "Our own correction for the longest sound waves, which phono3py's mesh samples poorly, gives 15% of the conductivity.", "The grains' walls are taken to scatter every phonon. The conductivity in grains includes 0.41 W/(m K) of tunnelling, which was calculated again with the walls' scattering added to the modes' widths. The values by axis within one grain include tunnelling.", "Tunnelling isn't calculated again for the mean values without four-phonon scattering and with one isotope of each element, but is held at 0.41 W/(m K).", "By the fitted force constants, the lowest optical mode at Γ is 94 cm⁻¹, with 37% of its kinetic energy on Mn, 34% on S (22% on S1 and 12% on S2) and 29% on Sc; and the lowest mode of the waves that double the cell, at q = (0, 1/2, 1/2), is 55 cm⁻¹, moving the atoms mostly along a, with 42% of its kinetic energy on S (26% on S1 and 17% on S2), 24% on Sc, 18% on Zn and 15% on Mn. A mode can be low because its atoms are heavy, so these shares needn't show which atom is held most loosely.", "At 600 K its phonons are strongly damped. Heat then also shifts their frequencies, which is left out, and can change the value by a third or more.", "A separate calculation of its harmonic spectrum, by frozen waves, found no imaginary mode at its own wavevectors."]}, "run_times": {"this_property": ["Drawing of randomly displaced supercells: 3 s on 4 vCPUs (Intel Xeon).", "r²SCAN single point, 104 runs (spin-polarised): from 21 s (42 atoms, 24 k-points) to 3.1 min (70 atoms, 36 k-points) on 16 vCPUs, summing to 2.5 h.", "phono3py and FourPhonon, phonon Boltzmann transport with three-phonon scattering and randomly sampled four-phonon processes, after a fit of force constants to given forces (14 atoms, 490 three-phonon q-points): 3.7 min on 16 vCPUs (AMD EPYC).", "Together these used 41 vCPU-hours."]}}